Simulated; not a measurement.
{"formula": "Nb9MoO25", "space_group": "C2", "property": "relaxed structure and formation energy", "method": {"name": "r²SCAN+U (U = 2.7 eV on Mo)", "program": "dft", "known_error": "On oxides and halides with a U in our tests, it missed measured formation enthalpies by 0.03 eV per atom and volumes by 1% on average. Its competing phases and elements may have used any of our builds. Put on one zero, their energies agreed within 0.13 meV per atom in nine of ten, but about one magnetic run in fifty ended in another state."}, "notes": ["A learned potential took the relaxation's first steps, and DFT finished it. No distortion of lower symmetry was looked for, except any that an order of spins or orbitals brings, so the crystal may be unstable against one.", "The hull is built from a list of measured and predicted phases of these elements, in the same method. Most of those were relaxed by a learned potential and then loosely by DFT, which in a few left the potential's cell as it was.", "The energies of the metals with a U, and of O₂, F₂ and Cl₂, each have a shift that is fitted to measured formation enthalpies.", "The states at the Fermi level are averaged over about 0.1 eV.", "A label such as Nb1 counts that element's sites, in the structure's order.", "The formation energy is relative to bcc Nb, Mo's fitted energy and O₂'s fitted energy.", "Our list of phases has no other structure of this formula, so none was compared.", "r²SCAN+U can choose the wrong magnetic order, or give one to a crystal that really has none."], "caution": "Some of these results are doubtful; see the notes after them.", "structure": {"cell": {"a": 22.481, "b": 3.821, "c": 15.897, "beta": 135}, "sites": [["Nb", "2a", 0, 0, 0], ["Nb", "4c", 0.0971, 0.9725, 0.3181], ["Nb", "4c", 0.124, 0.9639, 0.807], ["Nb", "4c", 0.183, 0.476, 0.559], ["Nb", "4c", 0.2209, 0.9678, 0.1238], ["Mo", "2b", 0, 0.2199, 0.5], ["O", "2a", 0, 0.479, 0], ["O", "4c", 0.0154, 0.9693, 0.7365], ["O", "4c", 0.0498, 0.9753, 0.1672], ["O", "4c", 0.0568, 0.4707, 0.4827], ["O", "4c", 0.074, 0.9693, 0.6308], ["O", "4c", 0.1112, 0.472, 0.3634], ["O", "4c", 0.1173, 0.9722, 0.0675], ["O", "4c", 0.1484, 0.4675, 0.8072], ["O", "4c", 0.1588, 0.9724, 0.5104], ["O", "4c", 0.1768, 0.9683, 0.9636], ["O", "4c", 0.2132, 0.9711, 0.39], ["O", "4c", 0.2211, 0.4701, 0.7057], ["O", "4c", 0.2478, 0.9681, 0.859]], "relaxed_in": "r²SCAN+U (U = 2.7 eV on Mo)", "before_relaxation": {"source": "a guess, made by putting other elements into another crystal's structure, and relaxing or resizing it with learned potentials", "space_group": "C2", "cell": {"a": 22.429, "b": 3.822, "c": 15.859, "beta": 134.99}, "sites": [["Nb", "2a", 0, 0, 0], ["Nb", "4c", 0.0987, 0.9678, 0.3191], ["Nb", "4c", 0.123, 0.9612, 0.8048], ["Nb", "4c", 0.1819, 0.4763, 0.559], ["Nb", "4c", 0.2203, 0.9645, 0.1215], ["Mo", "2b", 0, 0.2187, 0.5], ["O", "2a", 0, 0.4725, 0], ["O", "4c", 0.0148, 0.9677, 0.7354], ["O", "4c", 0.05, 0.9645, 0.1664], ["O", "4c", 0.0558, 0.4696, 0.4809], ["O", "4c", 0.075, 0.9677, 0.6307], ["O", "4c", 0.1109, 0.4688, 0.3624], ["O", "4c", 0.1163, 0.9623, 0.0663], ["O", "4c", 0.1488, 0.4659, 0.8071], ["O", "4c", 0.1583, 0.9708, 0.5095], ["O", "4c", 0.178, 0.9691, 0.9639], ["O", "4c", 0.2141, 0.9689, 0.3922], ["O", "4c", 0.2205, 0.4703, 0.7057], ["O", "4c", 0.2486, 0.9665, 0.8595]]}}, "values": {"formation_energy_eV_per_atom": -2.884, "energy_above_hull_meV_per_atom": 15, "band_gap_eV": 0.0, "states_at_fermi_level_per_eV_per_atom": 0.16, "unenhanced_sommerfeld_coefficient_mJ_per_K2_per_mol_of_atoms": 0.37, "density_g_per_cm3": 4.58, "volume_Å3_per_atom": 13.79, "magnetic_order": "ferromagnetic", "kind_of_order_is_decided_in_this_method": false, "net_moment_μB_per_formula_unit": 0.93, "dimensions_of_bonding": 3, "is_polar": true, "nearest_neighbours_Å": {"Mo–O": 1.77, "Nb–O": 1.81}, "neighbours": {"Nb1": "6 O (1 at 1.83, 1 at 1.99 and 4 at 2.03 Å) [NbO₆ octahedron, uneven bonds, angles 87 to 93°]", "Nb2 and Nb5": "6 O (5 at 1.81 to 2.01 and 1 at 2.30 Å) [NbO₆ octahedron, uneven bonds, angles 74 to 106°]", "Nb3 and Nb4": "6 O at 1.83 to 2.28 Å [NbO₆ octahedron, uneven bonds, angles 74 to 105°]", "Mo": "4 O at 1.77 Å [MoO₄ tetrahedron, angles 107 to 114°]", "O1, O2, O10, O11 and O12": "2 Nb at 1.83 to 2.01 Å (172 to 180° apart)", "O3 and O7": "2 Nb (1 at 1.81 and 1 at 2.03 Å) (177° apart)", "O4 and O5": "1 Mo at 1.77 Å and 1 Nb at 2.16 Å (Mo–O–Nb 137°)", "O6, O8, O9 and O13": "3 Nb (2 at 1.97 to 2.00 and 1 at 2.28 to 2.30 Å, the nearest two 148° apart)"}, "shortest_distances_of_other_pairs_Å": {"Nb–Nb": 3.4, "Nb–Mo": 3.65, "Mo–Mo": 3.82}, "lowest_mixture_of_other_formulas": [{"formula": "Nb12MoO33", "space_group": "P1", "share_of_atoms": 0.657, "formation_energy_eV_per_atom": -2.91, "structure_is_by_analogy": true}, {"formula": "Nb2O5", "space_group": "C2/c", "share_of_atoms": 0.3, "formation_energy_eV_per_atom": -2.995, "structure_is_from": "the Materials Project"}, {"formula": "MoO2", "space_group": "P4_2/mnm", "share_of_atoms": 0.043, "formation_energy_eV_per_atom": -2.052, "structure_is_from": "the Materials Project"}], "energy_above_that_mixture_meV_per_atom": 15}, "notes_on_the_results": {"notes": ["A rougher run with slight opposed spins ended close enough in energy to parallel spins that those may not be the lowest, so the kind of order isn't decided.", "Through its 6 O, Nb1 shares corners with 6 Nb (Nb–O–Nb 177 to 180°). Through their 6 O, Nb2 and Nb5 each share edges with 2 Nb, and corners with 5 Nb (Nb–O–Nb 148 to 177°). Through their 6 O, Nb3 and Nb4 each share edges with 2 Nb, and corners with 4 Nb (Nb–O–Nb 148 to 174°) and 1 Mo. Through its 4 O, Mo shares corners with 4 Nb.", "The relaxed crystal is itself among the listed phases, one built by analogy with a form of Nb₉VO₂₅.", "Occupations of the d shells' natural orbitals, out of 1 for each spin, with U = 2.7 eV on Mo: Mo, 0.41, 0.39 × 4 in both spins.", "Its Fermi level lies about 0.2 eV above a gap of about 2.7 eV, with 1 electron between them for every 35 atoms. A functional without exact exchange, or a high symmetry, can spread out a carrier that the real crystal traps.", "The crystal comes out as a metal with its U, which suits insulators: a U favours moments, and an order of charges or orbitals that would open a gap can be missed."]}, "run_times": {"relaxation_and_ground_state": ["The learned potential PET-MAD, first guess at the structure, which DFT may not use (35 atoms): 17 s on 4 vCPUs (AMD EPYC).", "r²SCAN+U single point, 12 runs: from 11 s (35 atoms, 40 k-points, light settings) to 50 s (70 atoms, 20 k-points, spin-polarised, light settings) on 16 vCPUs (AMD EPYC), summing to 5.1 min.", "r²SCAN+U relaxation, 5 runs (35 atoms): from 72 s (80 k-points, 8 steps) to 2.5 min (240 k-points, spin-polarised, 2 steps) on 16 vCPUs (AMD EPYC), summing to 8.0 min.", "r²SCAN+U single point with band energies, 2 runs (35 atoms, 240 k-points, spin-polarised): 2.1 min (bands at 20 k-points) and 4.5 min (bands at 168 k-points) on 16 vCPUs (AMD EPYC).", "Together these used 5.3 vCPU-hours."]}}